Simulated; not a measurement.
{"formula": "C7H13O8N", "space_group": "P1", "property": "band gap", "method": {"name": "HSE06, without phonons or spin–orbit coupling, but for the values that name the coupling", "program": "dft"}, "notes": ["Coordinates of k are in the reciprocal axes of the conventional cell."], "values": {"band_gap_eV": 6.41, "gap_type": "direct", "valence_top_at": "zone-boundary point k = (0.5, 0, 0)", "conduction_bottom_at": "zone-boundary point k = (0.5, 0, 0)", "least_direct_gap_eV": 6.41, "band_gap_with_spin_orbit_eV": 6.41}, "structure": {"cell": {"a": 4.902, "b": 6.358, "c": 8.197, "alpha": 77.64, "beta": 80.49, "gamma": 80.97}, "sites": [["C", "1a", 0, 0, 0], ["C", "1a", 0.0432, 0.4085, 0.5846], ["C", "1a", 0.5962, 0.5121, 0.134], ["C", "1a", 0.6592, 0.822, 0.6239], ["C", "1a", 0.7455, 0.1586, 0.0455], ["C", "1a", 0.8473, 0.3512, 0.0927], ["C", "1a", 0.929, 0.8098, 0.5068], ["H", "1a", 0.1012, 0.8272, 0.5694], ["H", "1a", 0.1045, 0.2667, 0.5266], ["H", "1a", 0.1667, 0.6074, 0.3605], ["H", "1a", 0.184, 0.2154, 0.1933], ["H", "1a", 0.209, 0.4347, 0.6478], ["H", "1a", 0.264, 0.6781, 0.0421], ["H", "1a", 0.4483, 0.9902, 0.784], ["H", "1a", 0.5853, 0.9091, 0.1912], ["H", "1a", 0.6439, 0.2192, 0.932], ["H", "1a", 0.8302, 0.5783, 0.3876], ["H", "1a", 0.8522, 0.3884, 0.6713], ["H", "1a", 0.9113, 0.9422, 0.3976], ["H", "1a", 0.9712, 0.4318, -0.0208], ["O", "1a", 0.0087, 0.8077, 0.0836], ["O", "1a", 0.1794, 0.0763, 0.8859], ["O", "1a", 0.4473, 0.5727, 0.0116], ["O", "1a", 0.4848, 0.7019, 0.6327], ["O", "1a", 0.5399, 0.5753, 0.2696], ["O", "1a", 0.5521, 0.066, 0.1803], ["O", "1a", 0.6365, 0.9775, 0.7096], ["O", "1a", 1.0005, 0.2889, 0.2297], ["N", "1a", 0.9898, 0.6004, 0.4484]], "relaxed_in": "r²SCAN+rVV10", "starting_structure": "a measured one from the Crystallography Open Database"}, "ground_state": {"method": "r²SCAN+rVV10", "program": "dft", "energy_above_hull_meV_per_atom": 149, "band_gap_eV": 5.11, "magnetic_order": "none"}, "notes_on_the_results": {"notes": ["The conduction bands are as low at the zone-boundary point k = (0.5, 0, 0.5), to within 0.01 eV.", "Spin–orbit coupling doesn't change the gap in r²SCAN on this structure, and so is taken not to change HSE06's."], "on_the_method": {"known_error": "In our tests on 19 crystals other than halides to which it gave over 6 eV, HSE06 missed the measured gap, mostly an edge of absorption, by 0.65 eV on average, and was usually too narrow."}}, "run_times": {"this_property": ["HSE06 single point with band energies (29 atoms, 24 k-points, bands at 4 k-points): 16 s on 16 vCPUs (AMD EPYC).", "r²SCAN single point, 2 runs (29 atoms): 7 s (45 k-points) and 14 s (168 k-points) on 16 vCPUs (AMD EPYC).", "r²SCAN single point with band energies, 3 runs (29 atoms, 45 k-points): from 7 s (bands at 15 k-points) to 15 s (bands at 154 k-points) on 16 vCPUs (AMD EPYC), summing to 33 s.", "r²SCAN+SOC single point with band energies (29 atoms, 45 k-points, with a search for the band edges over many further k-points): 42 s on 16 vCPUs (AMD EPYC).", "Together these used 30 vCPU-minutes.", "Of these, the runs added for a study of the band edges with spin–orbit coupling (methods run: r²SCAN, r²SCAN+SOC) used 26 vCPU-minutes.", "A calculation may also rest on runs that weren't added for it."]}}